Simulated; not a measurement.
{"formula": "Cu2ZnSiTe4", "space_group": "I-42m", "property": "spin–orbit splittings at the band edges", "method": {"name": "r²SCAN with spin–orbit coupling", "program": "dft", "known_error": "In our tests on 11 semiconductors with no atom heavier than tellurium, r²SCAN's split-off energies were typically 5% under the measured ones (in Carrier and Wei, arXiv:cond-mat/0403409), while its gaps are usually too narrow, and its spin splittings have had only one test against measurement (Sakano et al., arXiv:1205.3005)."}, "notes": ["The bands, and so the gap, were made self-consistent with spin–orbit coupling, with no atom moved.", "Coordinates of k are in the reciprocal axes of the conventional cell.", "The remaining notes are on the crystal's structure and ground state.", "r²SCAN+rVV10 puts Cu's and Ag's filled d levels too high, so such a compound's gap is typically 0.6 to 1.1 eV too narrow, and can close.", "With spin–orbit coupling a gap in r²SCAN+rVV10 is usually too narrow, so it needn't be nearer the real one than the gap without."], "caution": "Some of these results are doubtful; see the notes after them.", "structure": {"cell": {"a": 5.948, "c": 11.838}, "sites": [["Cu", "4d", 0, 0.5, 0.25], ["Zn", "2a", 0, 0, 0], ["Si", "2b", 0, 0, 0.5], ["Te", "8i", 0.2423, 0.2423, 0.3703]], "relaxed_in": "r²SCAN+rVV10", "starting_structure": "a calculated one from the Materials Project"}, "values": {"r²SCAN_gap_without_the_coupling_eV": 0.51, "r²SCAN_gap_with_the_coupling_eV": 0.35, "valence_top_at": "Γ", "conduction_bottom_at": "near k = (0.51, 0.49, 0)", "valence_split_off_energy_eV": 0.54, "valence_spin_splitting_meV": 0, "valence_spin_splitting_coefficient_α_eV_Å": 0.14, "conduction_spin_splitting_meV": 21, "conduction_spin_splitting_coefficient_α_eV_Å": 0.54}, "measured": ["Measured: band gap 1.47 eV (stannite, 300 K, direct)."], "ground_state": {"method": "r²SCAN+rVV10", "program": "dft", "energy_above_hull_meV_per_atom": 9, "magnetic_order": "none"}, "notes_on_the_results": {"notes": ["r²SCAN's gap with the coupling, 0.35 eV, is well under HSE06's with spin–orbit coupling, 0.81, which can make the spin splittings many times too large.", "Without the coupling, the valence edge at Γ has three levels within 104 meV. With it, the second pair of levels there lies 50 meV lower than the first, and the third 571 meV lower. That fits one threefold level which the crystal field has split, with a split-off energy of 538 meV, though the levels' orbitals weren't examined.", "Without the coupling, the conduction edge isn't a threefold level that lies clear of the other bands, so it gets no split-off energy.", "Spins at the valence edge: the band's two branches lie within 1 meV of each other. Near Γ they part by 2αk, with a linear coefficient α of 0.14 eV Å across [0 0 1] and next to nothing along it. The two branches carry next to no spin.", "Spins at the conduction edge: the band's two branches lie 21 meV apart. The edge lies 0.019 Å⁻¹ from the zone-boundary point k = (0.5, 0.5, 0), where time reversal makes them meet, and 5.3 meV lower than the band there. Near that point they part by 2αk, with a linear coefficient α of 0.54 eV Å along [1 −1 0], 0.40 along [1 1 0], and next to nothing at right angles to both. The spins circle round the point at right angles to k, in Rashba's pattern. Their component along any one axis makes up at most 66% of their squared length, with each direction of k weighted by its splitting squared. The points that are equivalent to it, or nearly, have other axes, and over them all the share is 50%."]}, "run_times": {"this_property": ["r²SCAN single point, 2 runs (8 atoms): 9 s (75 k-points) and 12 s (200 k-points) on 4 vCPUs.", "r²SCAN single point with band energies, 2 runs (8 atoms, 147 k-points): 12 s (bands at 7 k-points) and 35 s (bands at 70 k-points) on 4 vCPUs.", "r²SCAN+SOC single point with band energies (8 atoms, 75 k-points, with a search for the band edges): 58 s on 16 vCPUs (AMD EPYC).", "Together these used 20 vCPU-minutes."]}}